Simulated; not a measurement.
{"formula": "MgCrB4", "space_group": "P6/mmm", "property": "magnetocrystalline anisotropy and orbital moments", "method": {"name": "r²SCAN with spin–orbit coupling, in the projected form, by second variation, summed by tetrahedra", "program": "dft", "known_error": "On 20 ferromagnetic metals in our tests, given their measured structures and orders, it had the measured easy direction for 16 and the anisotropy constant within a factor of two for 10, but another order can reverse its sign. r²SCAN has no unique form for spins that can tilt. On 60 random magnets with small cells, in the DFT code but with smearing, older PAW data and coarser k-meshes, the spin–orbit part in its multicollinear form, which we trust less, differed from the projected form's by a median of 21%, and had the other sign for 6. In the projected form, second variation came within 10% of self-consistent runs for 56 of the 58 of those that had both."}, "notes": ["The anisotropy is for 0 K, and includes the dipolar energy. We haven't tested the orbital moments against measurements.", "The remaining notes are on the crystal's structure and ground state.", "r²SCAN can give a metal moments that are too large, or that the real one lacks, and can choose the wrong order."], "caution": "The crystal's structure or ground state is in some doubt; see the notes after the results.", "values": {"anisotropy_constant_MJ_per_m3": 0.21, "anisotropy_energy_meV_per_magnetic_atom": 0.069, "easy_axis": "a", "hard_axis": "[120]", "direction_is_clear_of_the_k_point_error": true, "orbital_moments_μB": {"spins along a": {"Cr": -0.02}, "spins along c": {"Cr": -0.016}}}, "structure": {"cell": {"a": 3.007, "c": 6.688}, "sites": [["Mg", "1a", 0, 0, 0], ["Cr", "1b", 0, 0, 0.5], ["B", "4h", "1/3", "2/3", 0.2686]], "relaxed_in": "r²SCAN", "starting_structure": "a calculated one from the Open Quantum Materials Database"}, "ground_state": {"method": "r²SCAN", "program": "dft", "energy_above_hull_meV_per_atom": null, "magnetic_order": "antiferromagnetic"}, "notes_on_the_results": {"notes": ["In the calculated order, spins are opposed in 2/3 of the Cr–Cr pairs at 3.01 Å. The real crystal's pattern can be another.", "Spin–orbit coupling is added to the collinear state by second variation. In r²SCAN the spin moments within atomic spheres are Cr ±2.27 μB.", "The easiest direction is a. Spins along c cost 0.069 meV per magnetic atom more, and along [120], the hardest, 0.180. The barrier between the first two is K = 0.212 MJ/m³, to within about 0.002 from the k-points and how they are summed. The order has less symmetry than the crystal, and this is for the domain whose spins are reversed by the shortest step along [110] and kept by that along a.", "In meV per magnetic atom, the energy along c less that along a is made of +0.062 from spin–orbit coupling in second variation with smearing, +0.000 from removing the smearing and +0.008 from the dipolar fields between the atoms (without a sample's shape). Half the change in each element's spin–orbit energy is Mg +0.001, Cr +0.061, B +0.000. That splits what two elements cause together equally between them, and would add up to the first part if second order were exact.", "Orbital moments are means over a site's atoms, projected on orthogonalised (Löwdin) atomic orbitals, in second variation, and positive where parallel to the atom's spin.", "The dipolar part is summed over the spin density of the run without spin–orbit coupling. It leaves out each atom's field on itself, taking an atom to be all the points that lie nearest to it. With touching spheres as the atoms, it would be +0.010 meV per magnetic atom, in place of +0.008.", "In its projected form, r²SCAN sees the spin density only along the direction that is being tested, so a tilt of the spins away from that direction has no exchange field.", "The finest k-mesh has 3,072 points. The directions' energies are summed on it by tetrahedra, which have no smearing but converge more slowly with the k-mesh. The density, the spin and orbital moments and the elements' shares have a Gaussian smearing of 0.1 eV. The PAW data and the cutoff, of 528 eV, are the defaults of the DFT code.", "The remaining notes are on the crystal's structure and ground state.", "Learned potentials relaxed some other structures of this formula and put them higher, and DFT didn't calculate them, so one may still be lower.", "In its magnetic order, a distortion strains the crystal by up to 0.6%, which is averaged out in the structure that is given.", "The energy above the hull isn't given."]}, "run_times": {"this_property": ["r²SCAN single point (12 atoms, 384 k-points, spin-polarised): 40 s on 4 vCPUs (Intel Xeon).", "NumPy and SciPy, dipolar sum over the spin density: 10 s on 4 vCPUs (Intel Xeon).", "r²SCAN single point with force-theorem magnetic anisotropy, continued from the converged state, 2 runs (12 atoms, 384 k-points, spin-polarised): 2.2 min and 7.7 min (3,072-point k-mesh for the non-self-consistent bands) on 4 vCPUs (Intel Xeon).", "Together these used 43 vCPU-minutes."]}}